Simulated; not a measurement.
{"formula": "Mg3SeS2", "space_group": "Immm", "property": "point defect", "of": {"defect": "F on Se's site"}, "method": {"name": "r²SCAN supercell at one k-point, searched from several starting structures in PBEsol, corrected for its size, and set against HSE06's band edges", "program": "VASP 6.6.1, with our DFT code for the band edges and the permittivity, and pydefect 0.10.1 for the correction", "known_error": "Twenty donors' levels were 0.15 eV from measured ones on average, but the seven deeper than 0.1 eV were 0.4 off and the worst 1.4; formation energies were 0.5 eV off for Schottky and Frenkel pairs, nearly all in halides, and a like calculation of neutral oxygen vacancies was 0.8 eV off."}, "notes": ["Charges from +1 to −1 were calculated, in a supercell of 54 atoms whose images lie 11.2 Å apart. There, at one mean-value k-point, away from Γ, VASP relaxed eleven defect structures with PBEsol, and then, with r²SCAN, the best at each charge that the defect held. A relaxation stops, often at its first step in the second functional, once it is predicted to gain under 4 meV more in the first or 8 meV in the second, and that gain is counted. One that runs out of steps may have up to 50 meV left. The size correction (after Kumagai and Oba) uses a static permittivity of 15.5 to 17.0 by axis.", "Aligned by the mean electrostatic potential, HSE06's valence-band top lies 0.37 eV below r²SCAN's, and its conduction-band bottom 0.08 eV below r²SCAN's, whose gap is 2.93 eV with the supercell's settings. Unless it is said below, a deep level stays put while those edges move, so its depth changes by that edge's shift.", "The remaining notes are on the crystal's structure and ground state.", "The gap in r²SCAN is typically 20 to 30% too narrow, by our tests."], "caution": "Some of these results are doubtful; see the notes after them.", "values": {"host_band_gap_eV": 3.22, "stable_charges": [1, 0], "further_charges_may_be_stable": true, "transition_levels": [{"charges": "+1/0", "above_valence_band_eV": null, "below_conduction_band_eV": null}], "formation_energy_with_fermi_level_at_valence_band_top_eV": {"+1": -1.25, "0": null}, "formation_energy_with_fermi_level_in_mid_gap_eV": 0.36, "growth_for_these_energies": {"favours_the_defect": "most", "chemical_potentials_from_elements_at_0_K_eV": {"F": -5.75, "Se": -2.95}, "in_equilibrium_with": ["the phases into which the crystal would decompose, in its place", "elemental Mg", "solid MgSe from the Materials Project", "solid MgF₂ from the Materials Project"]}}, "structure": {"cell": {"a": 3.74, "b": 5.302, "c": 11.236}, "sites": [["Mg", "2a", 0, 0, 0], ["Mg", "4i", 0, 0, 0.3254], ["Se", "2d", 0.5, 0, 0.5], ["S", "4j", 0.5, 0, 0.1665]], "relaxed_in": "r²SCAN", "starting_structure": "a calculated one from the Alexandria database"}, "ground_state": {"method": "r²SCAN", "program": "our DFT code", "energy_above_hull_meV_per_atom": 15, "magnetic_order": "none"}, "notes_on_the_results": {"notes": ["The level (+1/0) isn't settled: at a charge of 0, the search for a trapped electron found only one that has at most a quarter of its orbital on any one atom, and whose depth this method can't give. Whatever that state's energy, the charges +1 and −1 cross 3.21 eV above the valence-band top and 0.01 eV below the conduction-band bottom, so the donor level is at least that deep.", "At a charge of +1, it has 3 Mg at 2.13 to 2.19 Å, where Se had 6 Mg at 2.65 to 2.71 Å (of which 3 Mg are now 3.33 to 3.45 Å away), and lies 0.8 Å off the site. At a charge of −1, it has 3 Mg at 2.04 Å, where Se had 6 Mg at 2.65 to 2.71 Å (of which 3 Mg are now 3.21 to 3.37 Å away), and lies 1.2 Å off the site.", "These energies put the crystal 15 meV per atom above its competing phases of other formulas, which is within the functional's error, so it is taken as level with them, which narrows the chemical potentials' range or fixes them.", "These further numbers aren't settled. A state at a charge of 0 isn't counted, since a carrier might trap itself more deeply. If it is counted, then by r²SCAN's own states, at +1, 0 and −1, (+1/0) lies 0.10 eV below the conduction-band bottom. At a charge of 0 the search for a trapped electron found one that is bound by 0.42 eV, but only 14% of it lies on its leading atom. The distortion that traps the electron costs 1.26 eV, so that its light would peak at 1.54 eV.", "Whether a charge more negative than 0 is stable isn't known, since that turns on an energy that this method can't give.", "These numbers aren't settled, and are only for information. With the Fermi level at the valence-band top, the formation energy came out at 1.95 eV or less at a charge of 0 and 5.17 eV at −1. A bound isn't a run's energy, but that of the next charge with a weakly bound carrier added.", "F₂ is taken as no richer than at 1000 K and 1 bar, and all else is at 0 K. With the Fermi level less than 1.25 eV above the valence-band top its energy is below zero, so it would form until it had pushed the Fermi level back.", "Only the nearest neighbours are listed, so longer bonds may be left out. HSE06 often makes so wide a gap too narrow, by a few tenths of an eV or, in the widest, by over 2 eV, so levels may lie further from one edge or both than is given, and one just inside the true gap may be missed. The edges' error also passes into the formation energies of charged states, and of those with a shallow or localised carrier."]}, "run_times": {"this_property": ["Our DFT code, r²SCAN single point (6 atoms, 72 k-points): 7 s on 4 vCPUs (AMD EPYC).", "Our DFT code, HSE06 single point with band energies (6 atoms, 72 k-points, bands at 1 k-point): 22 s on 16 vCPUs (AMD EPYC).", "Our DFT code, r²SCAN single point with band energies (6 atoms, 243 k-points, bands at 4 k-points): 10 s on 4 vCPUs (AMD EPYC).", "Our DFT code, r²SCAN DFPT Γ-point phonons, permittivity and Born charges with their ground state (6 atoms, 135 k-points, further k-points of its own for the field's response): 13 s on 16 vCPUs (AMD EPYC).", "pydefect, finite-size charge corrections, 13 runs: 2 to 3 s each on 4 vCPUs, summing to 29 s.", "Its runs, timed or not, include those on the perfect crystal, and any on an element, but not those behind its hull of competing phases."]}}